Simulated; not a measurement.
{"formula": "TiTaMo4", "space_group": "Cmmm", "property": "optical response and colour of a metal", "method": {"name": "r²SCAN", "program": "dft", "known_error": "In our tests on 21 metals, its reflectance near 633 nm missed the measured one by 4 percentage points in the median, but by 19 to 28 in copper, TiN and AuAl₂, and in an earlier test by 38 in VN."}, "notes": ["The spectrum is that of independent particles, without local fields or spin–orbit coupling. The free electrons' damping isn't calculated, but taken as 0.1 eV. The transitions between bands are smeared by 0.1 eV, and their lifetimes, which would smooth peaks and dips, are left out.", "A reflectance is a flat surface's at normal incidence, and the colour is that of its mirror reflection in daylight. They and ε are means over polarisations. The film is free-standing and has that mean ε, and the sunlight is AM1.5G. The sphere is far smaller than the wavelength, and a value for a range is a mean over photon energy.", "The lowest plasmon is taken as the first energy at which ε₁ rises through zero with an ε₂ under 2, or under 5 if that zero is sharp. The strongest peak of energy loss can lie far higher. Over 8 eV ε₁ often grazes zero, so the plasmon can be many eV wide, and another zero could have counted. Its energy hasn't been tested against measurement."], "values": {"unscreened_plasma_energy_of_free_electrons_eV": 6.41, "least_unscreened_plasma_energy_over_polarisations_eV": 5.15, "polarisation_of_plasmon_and_onset": "along c", "lowest_plasmon_eV": 10.96, "interband_onset_eV": null, "reflectance_percent": {"450 nm": 60, "550 nm": 57, "633 nm": 58, "650 nm": 59}, "permittivity_at_633_nm": {"ε1": 0.19, "ε2": 27}, "interband_ε2": {"0.5 eV": 50, "0.75 eV": 42, "1 eV": 39, "1.25 eV": 40, "1.5 eV": 33, "2 eV": 27, "3 eV": 22, "5 eV": 19}, "colour_CIELAB": {"L*": 80, "a*": 1, "b*": -2, "C*": 2}, "sunlight_absorbed_by_an_opaque_piece_percent": 36, "daylight_through_a_10_nm_film_percent": 15, "width_of_hyperbolic_range_eV": 0.0, "absorption_of_a_small_sphere_in_water_um2_per_um3": {"400 to 700 nm": 9.8, "700 to 1350 nm": 3.8}, "mean_interband_ε2_from_800_to_2500_nm": 40}, "structure": {"cell": {"a": 4.467, "b": 9.619, "c": 4.468}, "sites": [["Ti", "2a", 0, 0, 0], ["Ta", "2c", 0.5, 0, 0.5], ["Mo", "4i", 0, 0.3269, 0], ["Mo", "4j", 0, 0.1715, 0.5]], "relaxed_in": "r²SCAN", "starting_structure": "a calculated one from the Alexandria database"}, "ground_state": {"method": "r²SCAN", "program": "dft", "energy_above_hull_meV_per_atom": 0, "magnetic_order": "none"}, "notes_on_the_results": {"notes": ["The free electrons' plasma energy is 6.41 eV (6.9 along a, 5.1 along b and 7.0 along c). The plasmon is given for light polarised along c, where the crystal conducts best. That polarisation's ε₁ first rises through zero at 1.92 eV, but with an ε₂ of 26 that is too damped to count as a plasmon. The lowest zero that is sharp, or has little loss, is the plasmon at 10.96 eV.", "For light polarised along c, the ε₂ of the transitions between bands is already over 1 at 0.3 eV, the lowest energy that is looked at, so no onset is given. A clear window, in which it stays under 1 just above the plasmon, is looked for only where the plasmon lies under 5 eV.", "At 633 nm, by axis, ε is 0.19 + 26i along a, −0.44 + 31i along b and 0.81 + 26i along c. Depending on the polarisation, it reflects 58% along a, 61% along b and 57% along c, a contrast of 3 points by the unrounded values.", "The absorption of a small sphere of it in water has no strong, clear peak between 0.5 and 5 eV, but rises to 25 μm² per μm³ by 5 eV. The sphere's plasmon needs ε₁ near −3.5 and a small ε₂.", "From 3.56 eV to 4.28 eV, ε₁ is negative for one polarisation and positive for another, and that is the widest of several such stretches. But to count as hyperbolic it has to be larger in size than ε₂ in both, and no such range is 0.05 eV wide. Within that stretch it comes nearest at 4.00 eV, where ε is −3.5 + 23i along a, 2.5 + 22i along b and −1.9 + 23i along c."]}, "run_times": {"this_property": ["r²SCAN single point with independent-particle optics (6 atoms, 640 k-points, 320-point k-mesh for the optics, 102 bands, k·p interpolation between the k-points): 77 s on 4 vCPUs (AMD EPYC)."]}}